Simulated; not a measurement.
{"series": "Ions by the loss of O2CH from GaMeₙ(O2CH), in the gas", "what_changes": "the number of Me ligands, n", "about": "These values are gathered from the members' own records, and the series may have further members that aren't given here. A pair of members is compared in the methods that have both. The methods disagree on it if two put it in opposite orders, each by more than any stated margin, and it's otherwise too close to tell if one is within that margin. Signs are counted likewise. A percentage is null where the mean size is within the margin. Agreement between methods doesn't show that they're right.", "quantities": [{"quantity": "the threshold at 0 K of dissociative attachment, with the electron on what is lost, in eV", "methods_and_checks": ["A threshold is the least energy that an electron has to bring for the parts at rest, with no barrier or resonance calculated, and a negative one means that the step gives out energy. Single points in PySCF, in a triple-zeta basis with diffuse functions (quadruple zeta for CCSD(T)), on ωB97X-D3(BJ) structures, with a shared spin–orbit shift and, unless the value is vertical, zero-point energy. A member may never have been made. Each ion has the lowest form that any start reached. Other isomers weren't searched for, and may lie lower. Thresholds of attachment aren't checked against measurements."], "members": [{"member": "e⁻ + Ga(O2CH) → Ga + O2CH⁻", "ωB97M-V": 1.32, "PBE0-D3(BJ)": 1.28, "r²SCAN-D4": 1.33, "B2GP-PLYP-D3(BJ)": 1.34, "CCSD(T)": 1.32}, {"member": "e⁻ + GaMe(O2CH) → GaMe + O2CH⁻", "ωB97M-V": -0.36, "PBE0-D3(BJ)": -0.25, "r²SCAN-D4": -0.08, "B2GP-PLYP-D3(BJ)": -0.28, "CCSD(T)": -0.31}, {"member": "e⁻ + GaMe2(O2CH) → GaMe2 + O2CH⁻", "ωB97M-V": 1.62, "PBE0-D3(BJ)": 1.54, "r²SCAN-D4": 1.57, "B2GP-PLYP-D3(BJ)": 1.64, "CCSD(T)": 1.72}], "agreement": {"margin": 0.05, "all methods": {"on_each_member's_sign": {"agree": 3, "disagree": 0}, "on_each_pair's_order": {"agree": 3, "disagree": 0}}, "PBE0-D3(BJ) against ωB97M-V": {"on_each_member's_sign": {"agree": 3, "disagree": 0}, "on_each_pair's_order": {"agree": 3, "disagree": 0}, "mean_difference": -0.00333, "mean_absolute_difference_as_percent_of_the_mean_size": 7.0, "mean_absolute_difference_in_changes_between_members_as_percent_of_their_mean_size": 9.6}, "r²SCAN-D4 against ωB97M-V": {"on_each_member's_sign": {"agree": 3, "disagree": 0}, "on_each_pair's_order": {"agree": 3, "disagree": 0}, "mean_difference": 0.08, "mean_absolute_difference_as_percent_of_the_mean_size": 10.3, "mean_absolute_difference_in_changes_between_members_as_percent_of_their_mean_size": 16.7}, "B2GP-PLYP-D3(BJ) against ωB97M-V": {"on_each_member's_sign": {"agree": 3, "disagree": 0}, "on_each_pair's_order": {"agree": 3, "disagree": 0}, "mean_difference": 0.04, "mean_absolute_difference_as_percent_of_the_mean_size": 3.6, "mean_absolute_difference_in_changes_between_members_as_percent_of_their_mean_size": 3.0}, "CCSD(T) against ωB97M-V": {"on_each_member's_sign": {"agree": 3, "disagree": 0}, "on_each_pair's_order": {"agree": 3, "disagree": 0}, "mean_difference": 0.05, "mean_absolute_difference_as_percent_of_the_mean_size": 4.5, "mean_absolute_difference_in_changes_between_members_as_percent_of_their_mean_size": 5.1}}}, {"quantity": "the threshold at 0 K of dissociative ionisation, in eV", "methods_and_checks": ["A threshold is the least energy that an electron has to bring for the parts at rest, with no barrier or resonance calculated, and a negative one means that the step gives out energy. Single points in PySCF, in a triple-zeta basis with diffuse functions (quadruple zeta for CCSD(T)), on ωB97X-D3(BJ) structures, with a shared spin–orbit shift and, unless the value is vertical, zero-point energy. A member may never have been made. Each ion has the lowest form that any start reached. Other isomers weren't searched for, and may lie lower. The check that follows covers only the members that are marked as within it. On 16 measured thresholds of dissociative ionisation (of halomethanes, three hydrides and three carbonyls), ωB97M-V is off by a mean of 0.25 eV (2.1%), which passes the limit of 3% that was set beforehand, as do its trends."], "members": [{"member": "e⁻ + Ga(O2CH) → Ga⁺ + O2CH + 2 e⁻", "ωB97M-V": 10.73, "PBE0-D3(BJ)": 10.65, "r²SCAN-D4": 10.7, "B2GP-PLYP-D3(BJ)": 10.9, "CCSD(T)": 10.87}, {"member": "e⁻ + GaMe(O2CH) → GaMe⁺ + O2CH + 2 e⁻", "ωB97M-V": 10.96, "PBE0-D3(BJ)": 10.81, "r²SCAN-D4": 10.85, "B2GP-PLYP-D3(BJ)": 11.1, "CCSD(T)": 11.15}, {"member": "e⁻ + GaMe2(O2CH) → GaMe2⁺ + O2CH + 2 e⁻", "ωB97M-V": 11.0, "PBE0-D3(BJ)": 10.78, "r²SCAN-D4": 10.78, "B2GP-PLYP-D3(BJ)": 11.13, "CCSD(T)": 11.24}], "agreement": {"margin": 0.05, "all methods": {"on_each_member's_sign": {"agree": 3, "disagree": 0}, "on_each_pair's_order": {"agree": 2, "disagree": 1}}, "PBE0-D3(BJ) against ωB97M-V": {"on_each_member's_sign": {"agree": 3, "disagree": 0}, "on_each_pair's_order": {"agree": 2, "disagree": 0, "too_close_to_tell": 1}, "mean_difference": -0.15, "mean_absolute_difference_as_percent_of_the_mean_size": 1.4, "mean_absolute_difference_in_changes_between_members_as_percent_of_their_mean_size": 51.9}, "r²SCAN-D4 against ωB97M-V": {"on_each_member's_sign": {"agree": 3, "disagree": 0}, "on_each_pair's_order": {"agree": 2, "disagree": 0, "too_close_to_tell": 1}, "mean_difference": -0.12, "mean_absolute_difference_as_percent_of_the_mean_size": 1.1, "mean_absolute_difference_in_changes_between_members_as_percent_of_their_mean_size": 70.4}, "B2GP-PLYP-D3(BJ) against ωB97M-V": {"on_each_member's_sign": {"agree": 3, "disagree": 0}, "on_each_pair's_order": {"agree": 2, "disagree": 0, "too_close_to_tell": 1}, "mean_difference": 0.147, "mean_absolute_difference_as_percent_of_the_mean_size": 1.3, "mean_absolute_difference_in_changes_between_members_as_percent_of_their_mean_size": 14.8}, "CCSD(T) against ωB97M-V": {"on_each_member's_sign": {"agree": 3, "disagree": 0}, "on_each_pair's_order": {"agree": 2, "disagree": 0, "too_close_to_tell": 1}, "mean_difference": 0.19, "mean_absolute_difference_as_percent_of_the_mean_size": 1.7, "mean_absolute_difference_in_changes_between_members_as_percent_of_their_mean_size": 37.0}}}, {"quantity": "the threshold at 0 K of dissociative attachment, with the electron on what remains, in eV", "methods_and_checks": ["A threshold is the least energy that an electron has to bring for the parts at rest, with no barrier or resonance calculated, and a negative one means that the step gives out energy. Single points in PySCF, in a triple-zeta basis with diffuse functions (quadruple zeta for CCSD(T)), on ωB97X-D3(BJ) structures, with a shared spin–orbit shift and, unless the value is vertical, zero-point energy. A member may never have been made. Each ion has the lowest form that any start reached. Other isomers weren't searched for, and may lie lower. Thresholds of attachment aren't checked against measurements."], "members": [{"member": "e⁻ + Ga(O2CH) → Ga⁻ + O2CH", "note": "One determinant may give only part of the spin–orbit lowering of the free Ga⁻, so thresholds that produce it may be too high.", "ωB97M-V": 4.64, "PBE0-D3(BJ)": 4.28, "r²SCAN-D4": 4.11, "B2GP-PLYP-D3(BJ)": 4.78, "CCSD(T)": 4.64}, {"member": "e⁻ + GaMe2(O2CH) → GaMe2⁻ + O2CH", "ωB97M-V": 4.14, "PBE0-D3(BJ)": 3.99, "r²SCAN-D4": 3.89, "B2GP-PLYP-D3(BJ)": 4.32, "CCSD(T)": 4.24}], "agreement": {"margin": 0.05, "all methods": {"on_each_member's_sign": {"agree": 2, "disagree": 0}, "on_each_pair's_order": {"agree": 1, "disagree": 0}}, "PBE0-D3(BJ) against ωB97M-V": {"on_each_member's_sign": {"agree": 2, "disagree": 0}, "on_each_pair's_order": {"agree": 1, "disagree": 0}, "mean_difference": -0.255, "mean_absolute_difference_as_percent_of_the_mean_size": 5.8, "mean_absolute_difference_in_changes_between_members_as_percent_of_their_mean_size": 42.0}, "r²SCAN-D4 against ωB97M-V": {"on_each_member's_sign": {"agree": 2, "disagree": 0}, "on_each_pair's_order": {"agree": 1, "disagree": 0}, "mean_difference": -0.39, "mean_absolute_difference_as_percent_of_the_mean_size": 8.9, "mean_absolute_difference_in_changes_between_members_as_percent_of_their_mean_size": 56.0}, "B2GP-PLYP-D3(BJ) against ωB97M-V": {"on_each_member's_sign": {"agree": 2, "disagree": 0}, "on_each_pair's_order": {"agree": 1, "disagree": 0}, "mean_difference": 0.16, "mean_absolute_difference_as_percent_of_the_mean_size": 3.6, "mean_absolute_difference_in_changes_between_members_as_percent_of_their_mean_size": 8.0}, "CCSD(T) against ωB97M-V": {"on_each_member's_sign": {"agree": 2, "disagree": 0}, "on_each_pair's_order": {"agree": 1, "disagree": 0}, "mean_difference": 0.05, "mean_absolute_difference_as_percent_of_the_mean_size": 1.1, "mean_absolute_difference_in_changes_between_members_as_percent_of_their_mean_size": 20.0}}}]}